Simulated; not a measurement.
{"formula": "Ba6SrZr(BO3)6", "space_group": "R-3", "property": "electric field gradients and quadrupole couplings", "method": {"name": "r²SCAN", "program": "dft", "known_error": "In our tests on 74 crystals, 83 quadrupole couplings of various elements lay typically 10% from the measured ones, and within 25% four times in five, though small ones can be far off."}, "notes": ["The gradients are for atoms at rest. Vzz is the tensor's principal value of largest size. A coupling is the size of eQVzz/h, for the isotope's tabulated quadrupole moment Q (Stone, IAEA, INDC(NDS)-0833, 2021). A site's number counts its element's sites in the structure's order.", "The remaining notes are on the crystal's structure and ground state.", "The gap in r²SCAN is typically 20 to 30% too narrow, by our tests."], "caution": "Some of these results are doubtful; see the notes after them.", "values": {"sites": {"Ba": {"Vzz_1e21_V_per_m2": -12.9, "asymmetry": 0.69, "isotope": "137Ba", "quadrupole_coupling_size_MHz": 73.7, "highest_NQR_line_MHz": 39.7}, "Sr": {"Vzz_1e21_V_per_m2": -3.51, "asymmetry": 0.0, "isotope": "87Sr", "quadrupole_coupling_size_MHz": 25.9, "highest_NQR_line_MHz": 4.31}, "Zr": {"Vzz_1e21_V_per_m2": 1.9, "asymmetry": 0.0, "isotope": "91Zr", "quadrupole_coupling_size_MHz": 8.09, "highest_NQR_line_MHz": 2.43}, "B": {"Vzz_1e21_V_per_m2": 2.59, "asymmetry": 0.36, "Vzz_axis": "at 89° to its shortest bond (to O)", "isotope": "11B", "quadrupole_coupling_size_MHz": 2.55, "highest_NQR_line_MHz": 1.3}, "O1": {"Vzz_1e21_V_per_m2": -5.96, "asymmetry": 0.47, "isotope": "17O", "quadrupole_coupling_size_MHz": 3.69, "highest_NQR_line_MHz": 1.06}, "O2": {"Vzz_1e21_V_per_m2": -6.47, "asymmetry": 0.59, "isotope": "17O", "quadrupole_coupling_size_MHz": 4.01, "highest_NQR_line_MHz": 1.13}, "O3": {"Vzz_1e21_V_per_m2": 5.25, "asymmetry": 0.96, "isotope": "17O", "quadrupole_coupling_size_MHz": 3.25, "highest_NQR_line_MHz": 0.865}}}, "structure": {"cell": {"a": 12.984, "c": 9.626}, "sites": [["Ba", "18f", 0.0371, 0.4678, 0.3092], ["Sr", "3a", 0, 0, 0], ["Zr", "3b", 0, 0, 0.5], ["B", "18f", 0.0595, 0.1924, 0.2433], ["O", "18f", 0.0091, 0.2575, 0.1994], ["O", "18f", 0.0378, 0.8692, 0.1605], ["O", "18f", 0.0422, 0.1516, 0.3822]], "relaxed_in": "r²SCAN", "starting_structure": "a calculated one from the Materials Cloud three-dimensional crystals database, as copied in the data set Massive Atomic Diversity"}, "ground_state": {"method": "r²SCAN", "program": "dft", "energy_above_hull_meV_per_atom": 0, "magnetic_order": "none"}, "notes_on_the_results": {"notes": ["By Löwdin's projections, B's p orbital along the axis of Vzz holds 0.56 electrons, and the two across it 0.65 each on average. These counts move charge from anions to cations, so they compare only between sites with like neighbours, and to about 0.03 electron. So small an imbalance says little about the gradient.", "Where the asymmetry is near 1, Vzz's sign and axis say little."]}, "run_times": {"this_property": ["r²SCAN single point with electric field gradients (32 atoms, 100 k-points): 10 s on 16 vCPUs (Intel Xeon).", "r²SCAN single point (32 atoms, 100 k-points): 10 s on 16 vCPUs (AMD EPYC).", "Together these used 5.3 vCPU-minutes."]}}